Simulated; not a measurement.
{"formula": "Ag2Ga2TeS3", "space_group": "C2", "property": "point defect", "of": {"defect": "Si on Ga's site"}, "method": {"name": "HSE06 supercell at one k-point, with the atoms held where r²SCAN left them after a search in PBEsol, and corrected for its size", "program": "VASP 6.6.1, with our DFT code for the band gap and the permittivities, and pydefect 0.10.1 for the correction"}, "notes": ["Charges from +1 to −1 were calculated, in a supercell of 48 atoms whose images lie 10.7 Å apart. There, at one mean-value k-point, away from Γ, VASP relaxed twelve defect structures with PBEsol, and then, with r²SCAN, the best at each charge that the defect held. A relaxation stops, often at its first step in the second functional, once it is predicted to gain under 4 meV more in the first or 8 meV in the second, and that gain is counted. One that runs out of steps may have up to 50 meV left. The size correction (after Kumagai and Oba) uses a static permittivity of 9.7 to 10.4 by axis.", "Only the nearest neighbours are listed, so longer bonds may be left out.", "A shallow level's depth isn't the hybrid's own, since the model takes its mass and permittivity from the study in r²SCAN.", "The remaining notes are on the crystal's structure and ground state.", "r²SCAN puts Cu's and Ag's filled d levels too high, so such a compound's gap is typically 0.6 to 1.1 eV too narrow, and can close."], "caution": "Some of these results are doubtful; see the notes after them.", "values": {"host_band_gap_eV": 1.92, "stable_charges": [1, 0], "transition_levels": [{"charges": "+1/0", "above_valence_band_eV": 1.89, "below_conduction_band_eV": 0.02, "kind": "shallow donor"}]}, "structure": {"cell": {"a": 12.124, "b": 5.797, "c": 6.044, "beta": 117.53}, "sites": [["Ag", "4c", 0.143, 0, 0.8735], ["Ga", "4c", 0.1292, 0.4557, 0.3928], ["Te", "2a", 0, 0.703, 0], ["S", "2b", 0, 0.2462, 0.5], ["S", "4c", 0.2492, 0.7123, 0.7033]], "relaxed_in": "r²SCAN", "starting_structure": "a calculated one, made by putting other elements into a structure from the Materials Project or the Crystallography Open Database and relaxing it with the learned potential PET-OMat"}, "ground_state": {"method": "r²SCAN", "program": "our DFT code", "energy_above_hull_meV_per_atom": 25, "magnetic_order": "none"}, "notes_on_the_results": {"notes": ["VASP then ran HSE06 on three of the defect's structures and on the perfect cell, with the atoms held. Those are the states that were stable in r²SCAN or might become so, and the hybrid hasn't tested any other charge. The valence-band top is the perfect cell's highest level, moved by r²SCAN's step from its k-point to the true top, and the gap of 1.9 eV is HSE06's by our DFT code. These values leave out spin–orbit coupling, which narrows the ground state's gap by 0.02 eV.", "As the Fermi level rises through the gap, the defect's charge goes from +1 to 0. (+1/0) is shallow: no deeper state of its electron was found, and a hydrogen-like model with a calculated band mass of 0.17 free-electron masses binds it by roughly 0.022 eV. No negative state was found to be stable in the gap (though the crossing (+1/−1) lies only 0.09 eV inside the conduction band).", "Counting from the valence-band top, the study from r²SCAN's energies, in the same gap, has (+1/0) shallow, about 0.022 eV from the conduction-band bottom by a hydrogen-like model; (0/−1) at 1.90 eV.", "At a charge of +1, it has 3 S at 2.16 Å and 1 Te at 2.52 Å, where Ga had 3 S at 2.30 Å and 1 Te at 2.59 Å.", "In HSE06 some of the charge is in a band at a charge of 0, so that state is left out.", "These further numbers aren't settled. A state at a charge of 0 isn't counted, since some of the charge is in a band. If it is counted, then by HSE06's own states, at +1, 0 and −1, (+1/0) lies 0.58 eV inside the conduction band. The energy of so spread an electron depends on the cell. At its one k-point, the perfect crystal's lowest empty level lies 0.97 eV above the conduction-band bottom, and the electron gains up to 0.12 eV by exchange with itself."], "on_the_method": {"known_error": "Twenty donors' levels were 0.13 eV from measured ones on average, but the eight deeper than 0.1 eV were 0.3 off and the worst 1.2."}}, "run_times": {"this_property": ["Our DFT code, r²SCAN single point (8 atoms, 60 k-points): 7 s on 4 vCPUs (Intel Xeon).", "Our DFT code, HSE06 single point with band energies (8 atoms, 75 k-points, bands at 3 k-points): 1.9 min on 16 vCPUs (Intel Xeon).", "Our DFT code, r²SCAN single point with band energies (8 atoms, 5×5×5 k-mesh, bands at 4 k-points): 16 s on 4 vCPUs (Intel Xeon).", "Our DFT code, r²SCAN DFPT Γ-point phonons, permittivity and Born charges with their ground state (8 atoms, 120 k-points, 8×8×8 k-mesh for the density and further k-points of its own for the field's response): 99 s on 16 vCPUs (AMD EPYC).", "pydefect, finite-size charge corrections, 19 runs: 2 to 4 s each on 4 vCPUs, summing to 54 s.", "Its runs, timed or not, include those on the perfect crystal, and the semilocal search for the defect's structures."]}}